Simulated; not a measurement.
{"formula": "AgHg2GaS4", "space_group": "I-42m", "property": "point defect", "of": {"defect": "Mn on Ga's site"}, "method": {"name": "HSE06 supercell at one k-point, with the atoms held where r²SCAN left them after a search in PBEsol, and corrected for its size", "program": "VASP 6.6.1, with our DFT code for the band gap and the permittivities, and pydefect 0.10.1 for the correction", "known_error": "Twelve levels of V to Ni in five semiconductors, none an oxide or halide, lay 0.2 eV too near the valence band on average and up to 0.75."}, "notes": ["Charges from +4 to −2 were calculated, in a supercell of 48 atoms whose images lie 10.8 Å apart. There, at one mean-value k-point, away from Γ, VASP relaxed 37 defect structures with PBEsol, and then, with r²SCAN, the best at each charge that the defect held. A relaxation stops, often at its first step in the second functional, once it is predicted to gain under 4 meV more in the first or 8 meV in the second, and that gain is counted. One that runs out of steps may have up to 50 meV left. The size correction (after Kumagai and Oba) uses a static permittivity of 13.5 to 19.1 by axis, from our DFT code's perturbation theory with r²SCAN. That functional gives this crystal a direct gap of only 0.53 eV, so the permittivity is a rough one, from a coarse k-mesh that avoids the points of high symmetry.", "VASP then ran HSE06 on six of the defect's structures and on the perfect cell, with the atoms held. Those are the states that were stable in r²SCAN or might become so, with any other spin that lay lowest in PBEsol but that neither of the two could hold, and the hybrid hasn't tested any other charge. The valence-band top is the perfect cell's highest level, moved by r²SCAN's step from its k-point to the true top, and the gap of 1.2 eV is HSE06's by our DFT code. These values leave out spin–orbit coupling, which hardly changes the ground state's gap.", "Where Mn has a partly filled d or f shell, its levels are less sure, since its structures and spins come from semilocal functionals, and a hybrid too can misplace such a shell.", "Only the nearest neighbours are listed, so longer bonds may be left out.", "The remaining notes are on the crystal's structure and ground state.", "r²SCAN puts Cu's and Ag's filled d levels too high, so such a compound's gap is typically 0.6 to 1.1 eV too narrow, and can close."], "caution": "Some of these results are doubtful; see the notes after them.", "values": {"host_band_gap_eV": 1.19, "stable_charges": [1, 0, -1], "transition_levels": [{"charges": "+1/0", "above_valence_band_eV": 0.11, "below_conduction_band_eV": 1.08}, {"charges": "0/-1", "above_valence_band_eV": 0.35, "below_conduction_band_eV": 0.84}]}, "structure": {"cell": {"a": 5.841, "c": 11.124}, "sites": [["Ag", "2a", 0, 0, 0], ["Hg", "4d", 0, 0.5, 0.25], ["Ga", "2b", 0, 0, 0.5], ["S", "8i", 0.2304, 0.2304, 0.3856]], "relaxed_in": "r²SCAN", "starting_structure": "a calculated one, made by putting other elements into a structure from the Materials Project or the Crystallography Open Database and relaxing it with the learned potential PET-OMat"}, "ground_state": {"method": "r²SCAN", "program": "our DFT code", "energy_above_hull_meV_per_atom": 18, "magnetic_order": "none"}, "notes_on_the_results": {"notes": ["As the Fermi level rises through the gap, the defect's charge goes from +1 to 0, then −1. (+1/0) lies 0.11 eV above the valence-band top and 1.08 eV below the conduction-band bottom. (0/−1) lies 0.35 eV above the valence-band top and 0.84 eV below the conduction-band bottom.", "Counting from the valence-band top, the study from r²SCAN's energies, in the same gap, has (+2/+1) at 0.14 eV; (+1/0) at 0.49 eV; (0/−1) at 0.72 eV.", "At a charge of +1, with three unpaired electrons and 79% of the atoms' spin on one Mn, it has 4 S at 2.27 to 2.30 Å, where Ga had 4 S at 2.29 Å. At a charge of 0, with four unpaired electrons and 89% of the atoms' spin on one Mn, it has 4 S at 2.30 to 2.34 Å, where Ga had 4 S at 2.29 Å. At a charge of −1, with five unpaired electrons and 96% of the atoms' spin on one Mn, it has 4 S at 2.38 Å, where Ga had 4 S at 2.29 Å.", "In HSE06 some of the charge is in a band at a charge of +4 and −2, so those are left out.", "The level (+1/0) lies so near the valence-band top that the charge +1 may not be stable."]}, "run_times": {"this_property": ["Our DFT code, HSE06 single point with band energies (8 atoms, 75 k-points, bands at 1 k-point): 32 s on 16 vCPUs (AMD EPYC).", "Our DFT code, r²SCAN single point with band energies (8 atoms, 5×5×5 k-mesh, bands at 4 k-points): 8 s on 4 vCPUs (AMD EPYC).", "Our DFT code, r²SCAN DFPT permittivity and Born charges with their ground state (8 atoms, 75 k-points): 8.0 min on 4 vCPUs (AMD EPYC).", "Our DFT code, r²SCAN DFPT Γ-point phonons with their ground state (8 atoms, 75 k-points): 7.8 min on 16 vCPUs (AMD EPYC).", "pydefect, finite-size charge corrections, 44 runs: 2 to 3 s each on 4 vCPUs, summing to 1.9 min.", "Its runs, timed or not, include those on the perfect crystal, and the semilocal search for the defect's structures."]}}